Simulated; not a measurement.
{"formula": "CrB", "space_group": "I4_1/amd", "property": "magnetocrystalline anisotropy and orbital moments", "method": {"name": "r²SCAN with spin–orbit coupling, in the projected form, by second variation, summed by tetrahedra, without the spins' canting", "program": "dft", "known_error": "On 20 ferromagnetic metals in our tests, given their measured structures and orders, it had the measured easy direction for 16 and the anisotropy constant within a factor of two for 10, but another order can reverse its sign. r²SCAN has no unique form for spins that can tilt. On 60 random magnets with small cells, in the DFT code but with smearing, older PAW data and coarser k-meshes, the spin–orbit part in its multicollinear form, which we trust less, differed from the projected form's by a median of 21%, and had the other sign for 6."}, "notes": ["In the calculated order, spins are opposed in half of the Cr–Cr pairs at 2.63 Å and in half at 2.69 Å. The real crystal's pattern can be another.", "The anisotropy is for 0 K, and includes the dipolar energy. We haven't tested the orbital moments against measurements."], "caution": "The crystal's structure or ground state is in some doubt; see the notes after the results.", "structure": {"origin_choice": 2, "cell": {"a": 2.907, "c": 15.594}, "sites": [["Cr", "8e", 0, 0.25, 0.0724], ["B", "8e", 0, 0.25, 0.2174]], "relaxed_in": "r²SCAN", "starting_structure": "a calculated one from the Materials Project"}, "values": {"anisotropy_constant_MJ_per_m3": 0.042, "anisotropy_energy_meV_per_magnetic_atom": 0.0043, "easy_axis": "[1 −1 0]", "hard_axis": "[1 1 0.06]", "direction_is_clear_of_the_k_point_error": true, "orbital_moments_μB": {"spins along [1 −1 0]": {"Cr": -0.004}, "spins along [−0.90 −0.90 1]": {"Cr": -0.003}}}, "ground_state": {"method": "r²SCAN", "program": "dft", "energy_above_hull_meV_per_atom": 0, "magnetic_order": "antiferromagnetic", "kind_of_order_is_decided_in_this_method": false}, "notes_on_the_results": {"notes": ["Spin–orbit coupling is added to the collinear state by second variation. In r²SCAN the spin moments within atomic spheres are Cr ±0.51 μB.", "The easiest direction is [1 −1 0]. Spins along [−0.90 −0.90 1] cost 0.0043 meV per magnetic atom more, and along [1 1 0.06], the hardest, 0.0169. The barrier between the first two is K = 0.042 MJ/m³, to within about 0.004 from the k-points and how they are summed. The order has less symmetry than the crystal, and this is for the domain whose spins are reversed by the shortest step along [1 −1 1] and kept by that along [111].", "In meV per magnetic atom, the energy along [−0.90 −0.90 1] less that along [1 −1 0] is made of +0.0048 from spin–orbit coupling in second variation with smearing, −0.0005 from removing the smearing and +0.0000 from the dipolar fields between the atoms (without a sample's shape). Half the change in each element's spin–orbit energy is Cr +0.0047, B +0.0000. That splits what two elements cause together equally between them, and would add up to the first part if second order were exact.", "Orbital moments are means over a site's atoms, projected on orthogonalised (Löwdin) atomic orbitals, in second variation, and positive where parallel to the atom's spin.", "The dipolar part is summed over the spin density of the run without spin–orbit coupling. It leaves out each atom's field on itself, taking an atom to be all the points that lie nearest to it. With touching spheres as the atoms, it would be +0.0001 meV per magnetic atom, in place of +0.0000.", "In its projected form, r²SCAN sees the spin density only along the direction that is being tested, so a tilt of the spins away from that direction has no exchange field. Symmetry lets the spins cant when they lie along some of these directions. The projected form leaves out the energy of that canting, which can exceed the whole anisotropy, and reverse its sign.", "The finest k-mesh has 2,592 points. The directions' energies are summed on it by tetrahedra, which have no smearing but converge more slowly with the k-mesh. The density, the spin and orbital moments and the elements' shares have a Gaussian smearing of 0.1 eV. The PAW data and the cutoff, of 528 eV, are the defaults of the DFT code.", "The remaining notes are on the crystal's structure and ground state.", "The magnetic order is undecided, since the lowest states are too close to rank with confidence. DFT often gives a metal weak moments that the real one lacks, so this one's may not be real."]}, "run_times": {"this_property": ["r²SCAN single point (16 atoms, 324 k-points, spin-polarised): 16 s on 8 vCPUs (Intel Xeon).", "NumPy and SciPy, dipolar sum over the spin density: 3 s on 8 vCPUs (Intel Xeon).", "r²SCAN single point with force-theorem magnetic anisotropy, continued from the converged state (16 atoms, 324 k-points, 2,592-point k-mesh for the non-self-consistent bands, spin-polarised): 5.2 min on 8 vCPUs (Intel Xeon).", "Together these used 44 vCPU-minutes."]}}